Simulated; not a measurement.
{"formula": "Ba0.125Sr0.875Cu2O2", "space_group": "I4_1/amd", "property": "random alloy", "of": {"alloy": "Ba1-xSrxCu2O2", "x": 0.875}, "method": {"name": "r²SCAN on a special quasirandom cell of 120 atoms, at 0 K and without the entropy of mixing; the gap is HSE06's without spin–orbit coupling, self-consistent on one k-point, plus what a dense mesh adds in the end members, and with degenerate band edges averaged", "program": "The DFT code, and icet 4.0 for the arrangement", "known_error": "In our tests on 80 compounds of Cu or Ag, HSE06 missed the measured gap by 0.35 eV on average, and was usually too narrow."}, "notes": ["The gap with spin–orbit coupling is HSE06's, less the 0.04 eV that the coupling takes from the end members' gaps in r²SCAN, in proportion.", "In our tests two codes' mixing energies differed by up to 1.3 meV per atom, which here would be 0.06 eV in the interaction parameter.", "The cell holds only 3 Ba atoms, so it is a rough stand-in for a random alloy.", "The distances are means over each shared site's 6 nearest atoms.", "The formation energy is relative to bcc Ba, fcc Sr (ferromagnetic in r²SCAN, unlike the real metal; the moments lower that metal by about 8 meV per Sr atom), fcc Cu and O₂ molecules.", "r²SCAN binds monovalent Cu in oxides too weakly against divalent Cu and the metal, by about 0.1 eV for each Cu atom in our test against measurement. So it makes Cu₂O unstable against CuO and Cu, though the real one is stable."], "caution": "Some of these results are doubtful; see the notes after them.", "values": {"band_gap_eV": 3.16, "band_gap_with_spin_orbit_eV": 3.12, "gap_type": null, "bowing_at_this_x_eV": null, "end_members_gaps_in_this_structure_eV": {"BaCu2O2": 2.58, "SrCu2O2": 3.19}, "mixing_energy_meV_per_atom": 1.2, "interaction_parameter_eV_per_shared_site": 0.053, "formation_energy_eV_per_atom": -1.519, "density_g_per_cm3": 5.67, "volume_Å3_per_atom": 14.82, "volume_above_vegards_law_percent": 0.0, "mean_nearest_neighbour_distances_Å": {"Ba–O": 2.79, "Sr–O": 2.64}}, "structure": {"origin_choice": 2, "cell": {"a": 5.496, "c": 9.816}, "sites": [[{"Ba": 0.125, "Sr": 0.875}, "4a", 0, 0.75, 0.125], ["Cu", "8d", 0, 0, 0.5], ["O", "8e", 0, 0.25, 0.1267]], "relaxed_in": "r²SCAN", "starting_structure": "one between the relaxed BaCu2O2 and SrCu2O2, both begun in the structure of BaCu2O2, which is a measured one from the Crystallography Open Database"}, "ground_state": {"method": "r²SCAN", "program": "dft", "energy_above_hull_meV_per_atom": 26}, "notes_on_the_results": {"notes": ["The valence top has only 16% of its weight at Γ, unlike an end member's, so the gap counts as neither direct nor indirect. It may be narrower in a larger cell.", "The bowing has no value, since a band edge is unlike the end members'. Taken as they stand, the gaps would give −0.40 eV.", "Among measured and predicted phases the hull is of SrCuO2 (Cmcm), Cu and BaCu2O2 (I4_1/amd), and lies 25 meV per atom below the end members in this structure, from which the mixing energy is taken.", "The structure is the supercell's average, in BaCu2O2's symmetry, and the atoms lie up to 0.21 Å from its sites. A learned potential took the relaxation's first steps, and DFT finished it."]}, "run_times": {"this_property": ["r²SCAN single point, 2 runs (10 atoms): 9 s (75 k-points, spin-polarised) and 14 s (245 k-points) on 4 vCPUs (Intel Xeon).", "r²SCAN relaxation (10 atoms, 75 k-points, 4 steps): 8 s on 4 vCPUs (Intel Xeon Platinum 8375C).", "r²SCAN single point with band energies, 2 runs (10 atoms, 75 k-points): 5 s (bands at 3 k-points) and 8 s (bands at 59 k-points) on 4 vCPUs.", "The learned potential PET-MAD, first guess at the structure, which DFT may not use (10 atoms): 11 s on 4 vCPUs (AMD EPYC).", "r²SCAN single point, 4 runs (10 atoms): from 7 s (75 k-points, spin-polarised) to 15 s (96 k-points) on 4 vCPUs (AMD EPYC), summing to 42 s.", "r²SCAN relaxation (10 atoms, 75 k-points, 4 steps): 6 s on 4 vCPUs (AMD EPYC).", "r²SCAN relaxation (120 atoms, 2×2×2 k-mesh, 4 steps): 1.7 min on 16 vCPUs (AMD EPYC).", "r²SCAN single point with band energies, 4 runs (10 atoms): from 5 s (75 k-points, bands at 3 k-points) to 9 s (75 k-points, bands at 61 k-points) on 4 vCPUs (AMD EPYC), summing to 25 s.", "r²SCAN single point with band energies (120 atoms, 1 k-point, bands at 1 k-point): 25 s on 16 vCPUs (AMD EPYC).", "The learned potential PET-MAD, relaxations of the shaken end members, with the choice of their supercell (120 atoms): 61 s on 4 vCPUs (AMD EPYC).", "HSE06 single point with band energies, 4 runs (10 atoms, bands at 1 k-point): from 12 s (12 k-points) to 15 s (75 k-points) on 16 vCPUs (AMD EPYC), summing to 54 s.", "icet and the learned potential PET-MAD, search for a special quasirandom structure, and its relaxation to start DFT from (120 atoms): 92 s on 4 vCPUs (AMD EPYC).", "r²SCAN+SOC single point with band energies, 2 runs (10 atoms, 12 k-points, bands at 1 k-point): 12 s each on 4 vCPUs (AMD EPYC).", "HSE06 single point with unfolded bands (120 atoms, 1 k-point, bands at 1 k-point): 17 min on 32 vCPUs (AMD EPYC).", "Together these used 10 vCPU-hours.", "Its runs, timed or not, include those on its pure end members."]}}